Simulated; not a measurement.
{"series": "Knocking atoms off bare Ge(100), with buckled dimers (p(2×2)), then modified (added F: 12 in the cell, or 9.4 per nm²), along the normal", "what_changes": "the kicked atoms", "about": "These values are gathered from the members' own records, and the series may have further members that aren't given here. A pair of members is compared in the methods that have both. The methods disagree on it if two put it in opposite orders, each by more than any stated margin, and it's otherwise too close to tell if one is within that margin. Signs are counted likewise. A percentage is null where the mean size is within the margin. Agreement between methods doesn't show that they're right.", "quantities": [{"quantity": "the least kick that takes it off, in eV", "methods_and_checks": ["Molecular dynamics in r²SCAN in VASP, on few k-points, with each threshold found to within 3%. Where surfaces are compared, each has one site, chosen for its few bonds to the host, and beside a foreign atom if any is. It needn't be the easiest site. A group's atoms all get the same velocity, and the threshold for a recoil of just one of them could be quite different. A sample was searched again in other functionals. Three thresholds in r²SCAN were checked against electron-beam damage. A threshold's largest part is the energy to free an atom, which was checked by 24 elements' cohesive energies, without zero-point or spin–orbit terms. In r²SCAN those are a mean of 0.36 eV (6%) off, and the differences between elements 0.51 eV (25%), of which 94% have the right sign. The three thresholds meet the marks that were set beforehand, but those differences miss theirs, of 20%, so a comparison between elemental solids is rough."], "members": [{"member": "F from atom 55, with 1 bond to Ge", "r²SCAN": 5.32}, {"member": "GeF from atom 50, with 4 bonds to F and Ge", "note": "Its own record lists doubts.", "r²SCAN": 5.72}]}, {"quantity": "the frozen removal energy, in eV", "methods_and_checks": ["In VASP, on few k-points. The energy to take the kicked atoms far away with every atom frozen, theirs and the slab's, as single points on the r²SCAN structure. The slab and the free atoms are each neutral, and each the lowest that a few starting spins led to. The other methods start from r²SCAN's electronic states, and only rVV10 has long-range dispersion. Nothing relaxes, so it's more than a desorption energy. It can't be measured."], "members": [{"member": "F from atom 55, with 1 bond to Ge", "r²SCAN": 4.95, "r²SCAN+rVV10": 5.0, "PBEsol": 5.25, "RPBE": 4.66, "HSE06": 4.77}, {"member": "GeF from atom 50, with 4 bonds to F and Ge", "note": "Its own record lists doubts.", "r²SCAN": 5.21, "r²SCAN+rVV10": 5.48, "PBEsol": 5.09, "RPBE": 3.87, "HSE06": 5.32}], "agreement": {"margin": 0.1, "all methods": {"on_each_member's_sign": {"agree": 2, "disagree": 0}, "on_each_pair's_order": {"agree": 0, "disagree": 1}}, "r²SCAN+rVV10 against r²SCAN": {"on_each_member's_sign": {"agree": 2, "disagree": 0}, "on_each_pair's_order": {"agree": 1, "disagree": 0}, "mean_difference": 0.16, "mean_absolute_difference_as_percent_of_the_mean_size": 3.1, "mean_absolute_difference_in_changes_between_members_as_percent_of_their_mean_size": 84.6}, "PBEsol against r²SCAN": {"on_each_member's_sign": {"agree": 2, "disagree": 0}, "on_each_pair's_order": {"agree": 0, "disagree": 1}, "mean_difference": 0.09, "mean_absolute_difference_as_percent_of_the_mean_size": 4.1, "mean_absolute_difference_in_changes_between_members_as_percent_of_their_mean_size": 161.5}, "RPBE against r²SCAN": {"on_each_member's_sign": {"agree": 2, "disagree": 0}, "on_each_pair's_order": {"agree": 0, "disagree": 1}, "mean_difference": -0.815, "mean_absolute_difference_as_percent_of_the_mean_size": 16.0, "mean_absolute_difference_in_changes_between_members_as_percent_of_their_mean_size": 403.8}, "HSE06 against r²SCAN": {"on_each_member's_sign": {"agree": 2, "disagree": 0}, "on_each_pair's_order": {"agree": 1, "disagree": 0}, "mean_difference": -0.035, "mean_absolute_difference_as_percent_of_the_mean_size": 2.9, "mean_absolute_difference_in_changes_between_members_as_percent_of_their_mean_size": 111.5}}}]}